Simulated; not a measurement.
{"formula": "Sr6BiFe(BO3)6", "space_group": "R-3", "property": "magnetic ordering temperature, exchange couplings and magnons", "method": {"name": "r²SCAN+U (U = 2.5 eV on Fe) fit to collinear orders' energies, with a classical Monte Carlo", "program": "The DFT code and UppASD 6.0.2", "known_error": "On oxides and fluorides with a U it was mostly too low, and came within a quarter of the measured ordering temperature for 7 of 9 in our first test but only 1 of 11 in a second, where it gave 0.1 to 2 times the measured one, and it was far too high for a ferromagnetic iodide."}, "notes": ["These values belong to the calculated collinear order, which may well not be the real one, and another order would have others.", "The couplings are from the energies of collinear orders, with the relaxed crystal held. 6 runs were made, in cells of up to 64 atoms. The k-meshes have 12 to 27 points.", "The model leaves out anisotropy, which can hold a collinear order against a small gain.", "The Curie–Weiss temperature is much rougher than an ordering temperature, and can have the wrong sign where couplings compete.", "A coupling's neighbours are the number of such pairs that an atom of its first site has, on average.", "With the same couplings, quantum spins S would have mean-field and Curie–Weiss temperatures (S + 1)/S times as large as these classical ones.", "With a U the couplings and magnons may still be too strong. Classical spins order too low, which can hide that in the temperature.", "The values leave out spin–orbit coupling.", "The remaining notes are on the crystal's structure and ground state.", "In our tests on oxides, the gap in r²SCAN with a U missed measured ones by 0.5 eV on average, and was about as often too wide as too narrow.", "r²SCAN+U can choose the wrong magnetic order, or give one to a crystal that really has none."], "caution": "Some of these results are doubtful; see the notes after them.", "structure": {"cell": {"a": 12.272, "c": 9.236}, "sites": [["Sr", "18f", 0.0429, 0.4706, 0.3055], ["Bi", "3a", 0, 0, 0], ["Fe", "3b", 0, 0, 0.5], ["B", "18f", 0.0572, 0.1951, 0.2435], ["O", "18f", 0.004, 0.2613, 0.1916], ["O", "18f", 0.035, 0.8678, 0.1559], ["O", "18f", 0.0433, 0.1588, 0.3876]], "relaxed_in": "r²SCAN+U (U = 2.5 eV on Fe)", "starting_structure": "a calculated one from the Materials Cloud three-dimensional crystals database, as copied in the data set Massive Atomic Diversity"}, "values": {"curie_temperature_K": null, "mean_field_temperature_K": null, "curie_weiss_temperature_K": -0.5, "model_keeps_the_order": false, "magnon_bandwidth_meV": null, "mean_spins_with_what_they_induce_μB": {"Fe": 5.0}, "chief_couplings": [{"pair": "Fe–Fe", "distance_Å": 7.73, "neighbours": 6, "J_meV": -0.02}, {"pair": "Fe–Fe", "distance_Å": 9.24, "neighbours": 2, "J_meV": -0.01}, {"pair": "Fe–Fe", "distance_Å": 9.39, "neighbours": 6, "J_meV": 0.0}]}, "ground_state": {"method": "r²SCAN+U", "program": "dft", "energy_above_hull_meV_per_atom": 0, "magnetic_order": "ferromagnetic", "kind_of_order_is_decided_in_this_method": false}, "notes_on_the_results": {"notes": ["They are fitted to E = −Σ J e·e over pairs of unit vectors, so a positive J favours parallel spins. There are 3 couplings, out to 9.4 Å, which take in those of longer bonds. They have as many terms as there are energies, so nothing tests the fit. One of the orders lies 0.12 meV per spin below the calculated order.", "All of one atom's couplings add up to: Fe −0.13 meV.", "Cooled in UppASD, the model ends in another collinear order, 0.12 meV per spin below this order. In that state the Fe–Fe pairs at 7.73 Å that are parallel in this order have a mean cosine of −1.00, and the Fe–Fe pairs at 9.24 Å that are parallel in this order have a mean cosine of −1.00.", "In a classical Monte Carlo (UppASD) the cooled state orders at 0.29 K, against 0.39 K in mean field. Since that state isn't the collinear order that was calculated, neither of its temperatures is given as a value.", "The remaining notes are on the crystal's structure and ground state.", "The magnetic order is undecided, since the lowest states are too close to rank with confidence. The spins lie 7.7 Å or more apart and hardly couple, so they would be paramagnetic at all but the lowest temperatures."]}, "run_times": {"this_property": ["r²SCAN+U single point, 6 runs (64 atoms, spin-polarised): from 28 s (12 k-points) to 47 s (18 k-points) on 16 vCPUs (AMD EPYC), summing to 3.8 min.", "UppASD, classical Heisenberg Monte Carlo temperature scan with the model's ground state (1 spin and 7 couplings per cell, supercells of some thousands of spins): 22 s on 16 vCPUs (AMD EPYC).", "Together these used 66 vCPU-minutes."]}}